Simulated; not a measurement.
{"material": "amorphous Ti₀.₆Ba₀.₄O₁.₆ on 4H-SiC", "family": "amorphous insulators on GaN and silicon carbide", "design": {"channel": "4H-SiC", "host": "Ti", "guest": "Ba", "share": 0.4, "nitrogen": 0}, "what": "one cell of amorphous Ti₀.₆Ba₀.₄O₁.₆", "formula": "Ba15Ti23O61", "method": "Quenched from the melt with the learned potential PET-MAD, which also gave the vibrations, and relaxed with its cell in r²SCAN (our DFT code). The gap with vibrations is from one snapshot, so its difference from the gap at rest is noisy. A gap is at Γ. It passes over one filled level for every 20 anions, and up to as many empty ones that are spread over fewer than ten atoms. The optical permittivity is from r²SCAN in VASP.", "check_against_measurements": {"summary": "Barriers for holes were compared with 18 photoemission values from three groups, mostly of simple oxides on GaN. A change of insulator within one group's values was 0.63 eV off, against 1.03 eV for predicting no change, but among the metal oxides alone it was hardly better than predicting no change. Barriers for electrons failed the same check (1.6 eV off, no better than no change), and oxynitrides, the interface's own dipole and the other properties are unchecked.", "properties": {"barrier for holes": {"bar": "missed, with an error in a change of 0.63 eV, where 0.5 was allowed and predicting no change gives 1.03", "least_change_taken_as_resolved": "0.65 eV"}}, "failed": {"barrier for electrons": "an error in a change of 1.63 eV, against a bar of 0.50 and 1.60 for predicting no change"}}, "known_limit": "Against 12 measured cases on GaN and SiC, ten of this method's conduction edges were within about 0.8 eV, as often high as low. MgO's was about 3 eV too low, and that of an oxide of Al and Ti 1.5 eV too high. So a change in the barrier for electrons between insulators was no better than predicting none.", "caveats": ["By our own rule, a cell is partly crystallised if its cations' strongest Bragg peak is over half a perfect crystal's. Glassy ones have 0.15 to 0.4 of it, and some lie between.", "The hybrid's gaps of these glasses can miss those of real films by about 2 eV either way. Silica's is 9.9 eV against a measured 8.9 (Afanas'ev and Stesmans, 2000), and MgO's barriers on GaN are 2.3 eV for holes and 0.1 for electrons, against a measured 1.2 and 2.8 (Supardan and colleagues, 2019)."], "quench_ps": 15.0, "partly_crystallised": false, "density_g_cm3": 4.129, "optical_permittivity_zz": 3.674, "gap_ev": {"r2scan": 3.675, "hse06": 4.876, "dielectric_dependent_pbe0": 5.859, "dielectric_dependent_pbe0_with_vibrations": 5.564}, "cations": {"Ba": {"anions_around": 6.533, "median_bond_angstrom": 2.72}, "Ti": {"anions_around": 4.826, "median_bond_angstrom": 1.882}}, "largest_force_left_ev_angstrom": 0.023, "structure_from_learned_potential": {"lattice_angstrom": [[11.861, 0.0, 0.0], [0.0, 11.861, 0.0], [0.0, 0.0, 11.861]], "sites_fractional": [["Ba", 0.7918, 0.7245, 0.8508], ["O", 0.5809, 0.3973, 0.6964], ["O", 0.883, 0.1047, 0.9634], ["Ti", 0.7411, 0.1559, 0.9141], ["Ba", 0.2662, 0.0925, 0.1766], ["Ti", 0.9124, 0.0485, 0.7504], ["Ti", 0.3405, 0.0877, 0.508], ["Ti", 0.3484, 0.871, 0.7336], ["O", 0.8991, 0.2739, 0.5165], ["O", 0.7767, 0.2907, 0.8645], ["O", 0.8345, 0.7859, 0.2185], ["Ti", 0.5476, 0.6953, 0.3721], ["O", 0.92, 0.0322, 0.5978], ["O", 0.8796, 0.5122, 0.4691], ["O", 0.6576, 0.4017, 0.4702], ["Ti", 0.7313, 0.4617, 0.3386], ["Ti", 0.4775, 0.459, 0.808], ["O", 0.8532, 0.5164, 0.2043], ["Ba", 0.4615, 0.6695, 0.0255], ["Ti", 0.5041, 0.9373, 0.9015], ["O", 0.0373, 0.1566, 0.7448], ["O", 0.892, 0.515, 0.8362], ["O", 0.9898, 0.1134, 0.3935], ["O", 0.4108, 0.53, 0.6798], ["Ti", 0.0255, 0.1511, 0.5372], ["Ba", 0.5403, 0.1745, 0.7031], ["O", 0.483, 0.9461, 0.7343], ["O", 0.3199, 0.1626, 0.6572], ["Ti", 0.5268, 0.1319, 0.0526], ["Ba", 0.0687, 0.8387, 0.605], ["Ba", 0.6453, 0.8859, 0.1885], ["O", 0.9483, 0.9163, 0.8037], ["Ti", 0.9687, 0.4076, 0.2109], ["O", 0.2208, 0.9624, 0.7699], ["Ba", 0.6853, 0.958, 0.547], ["Ba", 0.9793, 0.8991, 0.3139], ["O", 0.5718, 0.5363, 0.8883], ["Ba", 0.1, 0.8322, 0.9489], ["O", 0.5997, 0.8415, 0.9579], ["O", 0.4293, 0.3483, 0.5153], ["Ba", 0.7005, 0.4274, 0.0337], ["O", 0.4136, 0.2386, 0.0639], ["O", 0.1491, 0.0692, 0.5778], ["O", 0.5074, 0.589, 0.4967], ["O", 0.3125, 0.9335, 0.513], ["Ti", 0.0201, 0.5538, 0.7708], ["Ti", 0.8454, 0.1831, 0.3617], ["O", 0.0253, 0.4647, 0.6363], ["O", 0.147, 0.7823, 0.3976], ["O", 0.1265, 0.4949, 0.8679], ["O", 0.5259, 0.7001, 0.2267], ["O", 0.9487, 0.7123, 0.0223], ["Ti", 0.9944, 0.3956, 0.4925], ["O", 0.3769, 0.7156, 0.4094], ["O", 0.4579, 0.3053, 0.8495], ["Ti", 0.5308, 0.4444, 0.5547], ["Ba", 0.7893, 0.4109, 0.6727], ["O", 0.4917, 0.0889, 0.514], ["O", 0.7248, 0.6509, 0.0491], ["O", 0.2467, 0.5527, 0.5142], ["O", 0.7253, 0.1315, 0.4245], ["O", 0.293, 0.8989, 0.2531], ["O", 0.8331, 0.3272, 0.3034], ["O", 0.8822, 0.7828, 0.4883], ["O", 0.0491, 0.4231, 0.3418], ["O", 0.5918, 0.0766, 0.9043], ["Ti", 0.2868, 0.8432, 0.3883], ["O", 0.0516, 0.023, 0.1209], ["Ba", 0.2471, 0.3813, 0.6517], ["Ba", 0.5325, 0.2338, 0.3469], ["O", 0.3744, 0.823, 0.8734], ["Ba", 0.1993, 0.586, 0.3016], ["O", 0.2171, 0.3467, 0.0477], ["Ti", 0.1933, 0.4969, 0.0115], ["O", 0.0331, 0.7009, 0.7657], ["O", 0.5392, 0.0808, 0.1896], ["O", 0.6011, 0.8294, 0.4043], ["Ti", 0.808, 0.6517, 0.4968], ["O", 0.8412, 0.0821, 0.2292], ["O", 0.4234, 0.0072, 0.012], ["Ti", 0.1963, 0.1098, 0.7335], ["O", 0.2503, 0.6151, 0.0811], ["O", 0.2319, 0.2141, 0.8571], ["O", 0.6989, 0.6173, 0.3803], ["O", 0.7611, 0.0804, 0.764], ["Ti", 0.3604, 0.6325, 0.5579], ["O", 0.9717, 0.2662, 0.1297], ["O", 0.6709, 0.2064, 0.0469], ["Ba", 0.0141, 0.3028, 0.9129], ["O", 0.1081, 0.2873, 0.5213], ["O", 0.0602, 0.4815, 0.1126], ["Ti", 0.9348, 0.1147, 0.1133], ["O", 0.3098, 0.7487, 0.6499], ["O", 0.7569, 0.638, 0.6349], ["Ti", 0.8498, 0.6674, 0.1276], ["O", 0.6271, 0.4298, 0.2439], ["O", 0.3422, 0.4635, 0.9175], ["Ti", 0.332, 0.3017, 0.9464], ["O", 0.3154, 0.1504, 0.3769]]}, "structure_after_r2scan": {"lattice_angstrom": [[12.017, -0.001, 0.175], [-0.001, 12.016, -0.117], [0.175, -0.117, 11.525]], "sites_fractional": [["Ba", 0.7838, 0.7355, 0.8243], ["O", 0.582, 0.4061, 0.7085], ["O", 0.8675, 0.103, 0.9756], ["Ti", 0.7403, 0.162, 0.9132], ["Ba", 0.2593, 0.0764, 0.1767], ["Ti", 0.9081, 0.0498, 0.7311], ["Ti", 0.3458, 0.0905, 0.5083], ["Ti", 0.3549, 0.88, 0.7135], ["O", 0.9079, 0.2687, 0.5138], ["O", 0.7923, 0.2938, 0.8708], ["O", 0.8088, 0.7847, 0.2446], ["Ti", 0.5484, 0.6858, 0.36], ["O", 0.9303, 0.0297, 0.5753], ["O", 0.8745, 0.5021, 0.4657], ["O", 0.6564, 0.4004, 0.4733], ["Ti", 0.7298, 0.4586, 0.3371], ["Ti", 0.4701, 0.4648, 0.8168], ["O", 0.8467, 0.5154, 0.2069], ["Ba", 0.4262, 0.6869, 0.0226], ["Ti", 0.5105, 0.9305, 0.8902], ["O", 0.0366, 0.1476, 0.7412], ["O", 0.8791, 0.5145, 0.8355], ["O", 0.0024, 0.1217, 0.3754], ["O", 0.4116, 0.5322, 0.6806], ["Ti", 0.0366, 0.1516, 0.5219], ["Ba", 0.5389, 0.1847, 0.7039], ["O", 0.4945, 0.9495, 0.7196], ["O", 0.3216, 0.1672, 0.6591], ["Ti", 0.5219, 0.1288, 0.0452], ["Ba", 0.0726, 0.8329, 0.6203], ["Ba", 0.6392, 0.8861, 0.1764], ["O", 0.926, 0.9176, 0.789], ["Ti", 0.963, 0.4025, 0.2052], ["O", 0.2264, 0.9656, 0.7626], ["Ba", 0.6599, 0.9611, 0.5389], ["Ba", 0.9682, 0.8949, 0.3332], ["O", 0.5532, 0.5439, 0.9102], ["Ba", 0.0637, 0.803, 0.9868], ["O", 0.6003, 0.829, 0.9448], ["O", 0.4364, 0.3437, 0.5292], ["Ba", 0.7039, 0.4398, 0.0246], ["O", 0.3948, 0.2191, 0.0618], ["O", 0.1602, 0.0728, 0.5673], ["O", 0.5009, 0.5791, 0.4836], ["O", 0.3368, 0.9351, 0.5273], ["Ti", 0.008, 0.5499, 0.7721], ["Ti", 0.8461, 0.1866, 0.3673], ["O", 0.0201, 0.4668, 0.6304], ["O", 0.1587, 0.8055, 0.4101], ["O", 0.1153, 0.4809, 0.8567], ["O", 0.5399, 0.6879, 0.2078], ["O", 0.0199, 0.7204, 0.1963], ["Ti", 0.9991, 0.3933, 0.4866], ["O", 0.3759, 0.7082, 0.3993], ["O", 0.4503, 0.3125, 0.8557], ["Ti", 0.5307, 0.4472, 0.5623], ["Ba", 0.7878, 0.3973, 0.6688], ["O", 0.4955, 0.0976, 0.5091], ["O", 0.8686, 0.7073, 0.0201], ["O", 0.2439, 0.5515, 0.5128], ["O", 0.726, 0.1426, 0.4367], ["O", 0.3203, 0.8944, 0.2554], ["O", 0.83, 0.3249, 0.3013], ["O", 0.8906, 0.7623, 0.506], ["O", 0.0482, 0.4257, 0.3313], ["O", 0.6002, 0.0675, 0.9013], ["Ti", 0.3025, 0.8452, 0.3956], ["O", 0.0431, 0.0063, 0.1181], ["Ba", 0.2451, 0.3848, 0.6551], ["Ba", 0.533, 0.2403, 0.3417], ["O", 0.3821, 0.8297, 0.8559], ["Ba", 0.1743, 0.6095, 0.2971], ["O", 0.2214, 0.3602, 0.0618], ["Ti", 0.1848, 0.4959, 0.0004], ["O", 0.0223, 0.6962, 0.7822], ["O", 0.5493, 0.0842, 0.1832], ["O", 0.587, 0.8228, 0.3966], ["Ti", 0.8063, 0.6397, 0.4989], ["O", 0.8365, 0.0768, 0.2372], ["O", 0.4307, 0.9955, 0.0098], ["Ti", 0.1954, 0.1086, 0.7294], ["O", 0.2192, 0.6268, 0.0635], ["O", 0.2239, 0.2162, 0.8615], ["O", 0.6983, 0.6134, 0.3805], ["O", 0.7644, 0.1018, 0.7503], ["Ti", 0.3589, 0.628, 0.5511], ["O", 0.9771, 0.2544, 0.1352], ["O", 0.6478, 0.2279, 0.0292], ["Ba", 0.0089, 0.2957, 0.9149], ["O", 0.1124, 0.291, 0.5136], ["O", 0.039, 0.4709, 0.0895], ["Ti", 0.934, 0.1059, 0.1203], ["O", 0.3119, 0.7496, 0.6427], ["O", 0.7432, 0.6206, 0.6361], ["Ti", 0.8805, 0.6756, 0.1694], ["O", 0.6287, 0.4264, 0.2395], ["O", 0.3269, 0.4677, 0.9105], ["Ti", 0.322, 0.2995, 0.9518], ["O", 0.32, 0.1463, 0.373]]}, "run_times": ["r²SCAN and HSE06 on the channel's crystal in our DFT code (8 atoms): 8 s on 16 vCPUs (Intel Xeon).", "melt, quench and vibrations of the glass with PET-MAD, 6 runs (99 atoms): 2,505 to 2,643 s each on 4 vCPUs (AMD EPYC).", "r²SCAN relaxation of the glass in our DFT code, 6 runs (99 atoms): 275 to 1,051 s each on 16 vCPUs (Intel Xeon).", "levels of the glass in our DFT code, once with HSE06 and twice with dielectric-dependent PBE0, 6 runs (99 atoms): 404 to 877 s each on 16 vCPUs (Intel Xeon).", "melt and quench of the insulator on the channel with PET-MAD, 10 runs (271 atoms): 1,144 to 1,421 s each on 16 vCPUs (AMD EPYC).", "r²SCAN relaxation of the stack in our DFT code, 10 runs (367 atoms): 264 to 917 s each on 16 vCPUs (Intel Xeon)."]}